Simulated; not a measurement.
{"formula": "TiFeSn", "space_group": "Pnma", "property": "altermagnetism and spin splitting", "method": {"name": "r²SCAN", "program": "The DFT code and BoltzTraP2 26.3.1", "known_error": "Its classing of a given order agreed with a second analysis for all 137 antiferromagnets in our tests, and r²SCAN overstated the largest splitting by 40% in the one metal that we set against photoemission (Yang et al., arXiv:2405.12575)."}, "notes": ["These values belong to the calculated collinear order, which may well not be the real one, and another order would have others.", "The remaining notes are on the crystal's structure and ground state.", "r²SCAN puts the magnetic metals Cr, Fe and Co too low in energy beside many of their compounds, so one that has been made can seem unstable, most of all where that element is among its competing phases.", "r²SCAN can give a metal moments that are too large, or that the real one lacks, and can choose the wrong order."], "caution": "The crystal's structure or ground state is in some doubt; see the notes after the results.", "structure": {"cell": {"a": 5.892, "b": 4.427, "c": 7.706}, "sites": [["Ti", "4c", 0.0018, 0.25, 0.2666], ["Fe", "4c", 0.1778, 0.25, 0.5772], ["Sn", "4c", 0.2149, 0.25, 0.9162]], "relaxed_in": "r²SCAN", "starting_structure": "a guess, made by putting other elements into a known structure and scaling its cell"}, "values": {"is_altermagnet": true, "largest_spin_moment_within_a_sphere_μB": 2.62, "wave_type": "d", "mean_splitting_in_the_top_1_eV_of_filled_states_eV": 0.078, "mean_splitting_in_the_bottom_1_eV_of_empty_states_eV": 0.048, "largest_splitting_in_those_filled_states_eV": 0.657, "largest_spin_polarisation_of_a_current_percent": 7, "is_clearly_below_other_sorts_of_order": null, "best_other_order_less_best_altermagnet_meV_per_magnetic_atom": 14}, "ground_state": {"method": "r²SCAN", "program": "dft", "energy_above_hull_meV_per_atom": 66, "magnetic_order": "antiferromagnetic"}, "notes_on_the_results": {"notes": ["In the calculated order, spins are parallel out to 3.27 Å, and opposed in all of the Fe–Fe pairs at 3.97 Å and in none at 4.43 Å. The real crystal's pattern can be another.", "It is an altermagnet, of d-wave type. No translation or inversion takes one spin's atoms to the other's, but a twofold screw rotation does. So the two spins' bands are split, with a sign that changes across two surfaces through Γ. Of the orders that were searched, the best that isn't an altermagnet lies 19 meV per Fe higher. That compares the best order of each sort on the structure and k-points of the search's rougher runs, and so leaves out what each gains by relaxing. An order that alternates from cell to cell is no altermagnet. For each of the 7 distinct ways to double the cell, the one that is most like this order was also run, with no atom moved from this order's own relaxed structure. The lowest of those, which alternates across the (100) planes, lies 14 meV per Fe higher. The energy that is given for the best other order counts the lowest of the doubled cells too.", "The splittings leave out spin–orbit coupling, and are between each band and the same band of the other spin at its k-point. A mean splitting is over a mesh of 1,009 k-points that is skewed to keep off the planes where symmetry allows no splitting. The largest splitting found in the top 1 eV of the filled states is 0.66 eV, between −0.32 and +0.34 eV from the Fermi level, at a point near k = (0.12, 0, 0.33). Bands are paired in order of energy, which understates a splitting where they cross. By BoltzTraP2, at 300 K and with one relaxation time for both spins, a current is polarised by up to 7%, one way roughly along [3 0 2] and the other way roughly along [3 0 −2]. Here k is in the reciprocal axes of the conventional cell.", "The remaining notes are on the crystal's structure and ground state.", "The crystal's relaxation moved far from the starting structure."]}, "run_times": {"this_property": ["r²SCAN single point with band energies (12 atoms, 450 k-points, bands at 504 k-points, spin-polarised): 72 s on 16 vCPUs (Intel Xeon).", "BoltzTraP2, band interpolation and Boltzmann transport for one spin (12 atoms, 10 bands, 276 irreducible k-points): 3 s on 16 vCPUs (AMD EPYC).", "r²SCAN single point, 8 runs (spin-polarised): from 24 s to 71 s (both of those: 24 atoms, 128 k-points) on 16 vCPUs, summing to 6.3 min.", "Together these used 2.0 vCPU-hours."]}}